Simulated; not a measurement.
{"formula": "CuGe3P4", "space_group": "Pmn2_1", "property": "band gap", "method": {"name": "HSE06, without phonons or spin–orbit coupling", "program": "dft", "known_error": "In our tests HSE06 closed several narrow gaps, of up to 0.3 eV, and an optical one of 0.75 eV. A zero can also be false where the real crystal has a lower symmetry."}, "structure": {"cell": {"a": 8.08, "b": 6.311, "c": 6.117}, "sites": [["Cu", "2a", 0, 0.1714, 0], ["Ge", "2a", 0, 0.8217, 0.497], ["Ge", "4b", 0.2478, 0.326, 0.4948], ["P", "2a", 0, 0.1729, 0.3682], ["P", "2a", 0, 0.8298, 0.8826], ["P", "4b", 0.2416, 0.3194, 0.8808]], "relaxed_in": "r²SCAN", "starting_structure": "a calculated one from the Alexandria database"}, "values": {"band_gap_eV": 0.0}, "ground_state": {"method": "r²SCAN", "program": "dft", "energy_above_hull_meV_per_atom": 62, "band_gap_eV": 0.0, "magnetic_order": "none"}, "run_times": {"this_property": ["HSE06 single point with band energies (16 atoms, 54 k-points, bands at 13 k-points): 57 s on 16 vCPUs (AMD EPYC)."]}}